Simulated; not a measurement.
{"formula": "LiGaThCl6", "space_group": "P-31c", "property": "relaxed structure and formation energy", "method": {"name": "r²SCAN+rVV10", "program": "our DFT code"}, "notes": ["A learned potential took the relaxation's first steps, and DFT finished it. No distortion of lower symmetry was looked for, except any that an order of spins or orbitals brings, so the crystal may be unstable against one.", "The values with spin–orbit coupling rest on a further run, with no atom moved. All the others leave it out. In our tests on ThN and ThTe, the coupling raised the formation energy by 0.01 eV per atom in our DFT code, but by 0.06 and 0.03 in VASP.", "The hull is built from a list of measured and predicted phases of these elements, in the same method. Most of those were relaxed by a learned potential and then loosely by DFT, which in a few left the potential's cell as it was.", "In our tests the cohesive energies of Th to Cm missed by up to 1 eV per atom.", "The formation energy is relative to bcc Li, α-Ga, fcc Th and Cl₂ molecules.", "Our list of phases has no other structure of this formula, so none was compared.", "Thorium has no stable isotope, so this crystal is radioactive.", "The gap of a halide in r²SCAN+rVV10 is typically 25 to 35% too narrow, by our tests.", "With spin–orbit coupling a gap in r²SCAN+rVV10 is usually too narrow, so it needn't be nearer the real one than the gap without."], "values": {"formation_energy_eV_per_atom": -2.031, "energy_above_hull_meV_per_atom": 96, "cohesive_energy_eV_per_atom": 4.13, "band_gap_eV": 3.64, "gap_is_direct": true, "least_direct_gap_eV": 3.64, "density_g_per_cm3": 3.44, "volume_Å3_per_atom": 27.97, "magnetic_order": "none", "formation_energy_with_spin_orbit_eV_per_atom": -2.031, "band_gap_with_spin_orbit_eV": 3.54, "least_direct_gap_with_spin_orbit_eV": 3.54, "dimensions_of_bonding": 3, "is_polar": false, "nearest_neighbours_Å": {"Li–Cl": 2.58, "Th–Cl": 2.69, "Ga–Cl": 2.97}, "neighbours": {"Li": "6 Cl at 2.58 Å [LiCl₆ octahedron, angles 87 to 94°]", "Ga": "6 Cl at 2.97 Å [GaCl₆ octahedron]", "Th": "6 Cl at 2.69 Å [ThCl₆ octahedron, angles 82 to 94°]", "Cl": "1 Li at 2.58 Å, 1 Th at 2.69 Å and 1 Ga at 2.97 Å"}, "shortest_distances_of_other_pairs_Å": {"Li–Th": 3.91}, "lowest_mixture_of_other_formulas": [{"formula": "ThCl4", "space_group": "I4_1/a", "share_of_atoms": 0.556, "formation_energy_eV_per_atom": -2.589, "structure_is_from": "the Materials Project"}, {"formula": "LiGaCl3", "space_group": "Pnma", "share_of_atoms": 0.278, "formation_energy_eV_per_atom": -1.632, "structure_is_from": "the Materials Project"}, {"formula": "LiCl", "space_group": "Fm-3m", "share_of_atoms": 0.111, "formation_energy_eV_per_atom": -2.126, "structure_is_from": "the Materials Project"}, {"formula": "Ga", "share_of_atoms": 0.056}], "energy_above_that_mixture_meV_per_atom": 96}, "structure": {"cell": {"a": 6.768, "c": 12.692}, "sites": [["Li", "2c", "1/3", "2/3", 0.25], ["Ga", "2b", 0, 0, 0], ["Th", "2d", "2/3", "1/3", 0.25], ["Cl", "12i", 0.0132, 0.3681, 0.132]], "relaxed_in": "r²SCAN+rVV10", "before_relaxation": {"source": "a calculated one from the Alexandria database", "space_group": "P-31c", "cell": {"a": 6.867, "c": 13.296}, "sites": [["Li", "2c", "1/3", "2/3", 0.25], ["Ga", "2b", 0, 0, 0], ["Th", "2d", "2/3", "1/3", 0.25], ["Cl", "12i", 0.0076, 0.3645, 0.1369]]}}, "notes_on_the_results": {"notes": ["Through its 6 Cl, Li shares edges with 3 Th, and corners with 6 Ga. Through its 6 Cl, Ga shares corners with 6 Li and 6 Th. Through its 6 Cl, Th shares edges with 3 Li, and corners with 6 Ga.", "No moments survive from a start with parallel spins.", "The band gap is direct, at Γ."], "on_the_method": {"known_error": "On compounds with a large volume per atom in our tests, it missed measured formation enthalpies by 0.06 eV per atom and volumes by 1.7% on average. Its competing phases and elements may have used any of our builds. Put on one zero, their energies agreed within 0.13 meV per atom in nine of ten, but about one magnetic run in fifty ended in another state."}}, "run_times": {"relaxation_and_ground_state": ["The learned potential PET-MAD, first guess at the structure, which DFT may not use (18 atoms): 15 s on 4 vCPUs (AMD EPYC).", "Our DFT code, r²SCAN+rVV10 single point, 2 runs (18 atoms): 16 s (18 k-points) and 36 s (32 k-points, spin-polarised) on 4 vCPUs (Intel Xeon).", "Our DFT code, r²SCAN+rVV10 relaxation, 2 runs (18 atoms): 4 s (75 k-points, 2 steps) and 6 s (32 k-points, 6 steps) on 16 vCPUs (AMD EPYC).", "Our DFT code, r²SCAN+rVV10 single point with band energies (18 atoms, 32 k-points, bands at 24 k-points): 10 s on 16 vCPUs (Intel Xeon).", "Our DFT code, r²SCAN+rVV10 single point with band energies (18 atoms, 32 k-points, bands at 9 k-points): 16 s on 4 vCPUs (Intel Xeon).", "Our DFT code, r²SCAN+rVV10+SOC single point with band energies, 2 runs (18 atoms, 18 k-points): 6 s (with a search for the band edges over many further k-points) and 15 s (bands at 7 k-points) on 16 vCPUs.", "Together these used 16 vCPU-minutes."]}}